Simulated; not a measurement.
{"formula": "Cd3(AsO4)2", "space_group": "P-1", "property": "band gap", "method": {"name": "HSE06, without phonons or spin–orbit coupling, but for the values that name the coupling", "program": "dft", "known_error": "In our tests on 31 oxides and halides of Zn, Cd, Ga, In, Ge, Sn or Sb, HSE06's gap was nearly always narrower than the measured one, by 0.55 eV on average."}, "notes": ["HSE06's band edges were sought on its k-mesh, at points where the ground state's bands lie at or near their edges, and where its own levels pointed to a narrower gap. So a place that symmetry doesn't fix is usually taken from those bands, and is only rough.", "Coordinates of k are in the reciprocal axes of the conventional cell."], "values": {"band_gap_eV": 3.32, "gap_type": "indirect", "valence_top_at": "near k = (0.29, 0.1, 0.5)", "conduction_bottom_at": "Γ", "least_direct_gap_eV": 3.44, "least_direct_gap_at": "Γ", "band_gap_with_spin_orbit_eV": 3.32}, "structure": {"cell": {"a": 5.466, "b": 5.384, "c": 6.805, "alpha": 69.42, "beta": 84.1, "gamma": 68.58}, "sites": [["Cd", "1a", 0, 0, 0], ["Cd", "2i", 0.2483, 0.5358, 0.6437], ["As", "2i", 0.3689, 0.1634, 0.2257], ["O", "2i", 0.1799, 0.3803, 0.3557], ["O", "2i", 0.2296, 0.2607, 0.9866], ["O", "2i", 0.3261, 0.8195, 0.7947], ["O", "2i", 0.364, 0.8283, 0.3421]], "relaxed_in": "r²SCAN", "starting_structure": "a calculated one from the Open Quantum Materials Database"}, "ground_state": {"method": "r²SCAN", "program": "dft", "energy_above_hull_meV_per_atom": 10, "band_gap_eV": 2.19, "magnetic_order": "none"}, "notes_on_the_results": {"notes": ["Spin–orbit coupling doesn't change the gap in r²SCAN on this structure, and so is taken not to change HSE06's.", "The remaining notes are on the crystal's structure and ground state.", "The crystal lies 10 meV per atom above another structure of this formula, a measured one (COD 8103650) in space group P2_1/c."]}, "run_times": {"this_property": ["HSE06 single point with band energies (13 atoms, 60 k-points, bands at 6 k-points): 21 s on 16 vCPUs (Intel Xeon).", "r²SCAN+SOC single point with band energies (13 atoms, 60 k-points, with a search for the band edges over many further k-points): 25 s on 16 vCPUs (Intel Xeon).", "Together these used 12 vCPU-minutes.", "Of these, the runs added for a study of the band edges with spin–orbit coupling (methods run: r²SCAN+SOC) used 6.7 vCPU-minutes.", "A calculation may also rest on runs that weren't added for it."]}}